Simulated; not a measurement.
{"formula": "HgZnSe2", "space_group": "I-42d", "property": "Seebeck coefficient against doping and temperature", "of": {"carriers": "electrons"}, "method": {"name": "Boltzmann equation at a constant relaxation time, on HSE06's bands with spin–orbit coupling, as our own script fitted them to its levels and r²SCAN's", "program": "The DFT code and BoltzTraP2 26.3.1", "known_error": "In our tests on 16 doped crystals with gaps under 1 eV in r²SCAN, it missed 66 measured coefficients by 20 μV/K in the median, and nine in ten by under 70."}, "notes": ["BoltzTraP2 interpolated the bands from 130 k-points that symmetry leaves distinct, and misses further points near the edges by about 1 meV.", "Each mass is that of one parabolic band with as many electrons and the same conductivity or Seebeck coefficient.", "The values without an axis are for grains of all orientations side by side.", "While one sign of carrier conducts, the coefficient depends on how the relaxation time changes with energy, and not on its length. The second set of values has scattering in proportion to the density of states, which in doped crystals missed measurements by more, nearly always falling short, and sometimes had the wrong sign.", "The highest power factor is sought among the dopings of 10¹⁷ to 10²¹ per cm³ that give the coefficient the carriers' own sign, and leave the Fermi level within 0.5 eV of the gap.", "Doping only moves the Fermi level in the static crystal's bands, which is crude at 10²¹ per cm³. Phonon drag and polarons are left out, and whether the crystal can be so doped or so heated isn't calculated."], "caution": "Some of these results are doubtful; see the notes after them.", "values": {"net_doping_per_cm3": [1e+18, 1e+19, 1e+20, 1e+21], "seebeck_coefficient_microvolt_per_K": {"300 K": [-180, -58, null, null], "600 K": [-270, -110, null, null], "900 K": [-327, -153, null, null]}, "seebeck_coefficient_with_scattering_by_density_of_states_microvolt_per_K": {"300 K": [-130, -26, null, null], "600 K": [-209, -58, null, null], "900 K": [-260, -90, null, null]}, "seebeck_coefficient_by_axis_microvolt_per_K": {"a": {"300 K": [-180, -58, null, null], "600 K": [-270, -110, null, null], "900 K": [-327, -154, null, null]}, "c": {"300 K": [-180, -57, null, null], "600 K": [-269, -109, null, null], "900 K": [-326, -152, null, null]}}, "conductivity_over_relaxation_time_1e18_per_ohm_m_s": {"300 K": [0.31, 2.6, null, null], "600 K": [0.28, 2.4, null, null], "900 K": [0.26, 2.3, null, null]}, "conductivity_over_relaxation_time_by_axis_1e18_per_ohm_m_s": {"a": {"300 K": [0.32, 2.6, null, null], "600 K": [0.29, 2.5, null, null], "900 K": [0.26, 2.3, null, null]}, "c": {"300 K": [0.31, 2.5, null, null], "600 K": [0.28, 2.4, null, null], "900 K": [0.25, 2.2, null, null]}}, "undoped_seebeck_coefficient_microvolt_per_K": {"600 K": -591, "900 K": -385}, "undoped_seebeck_coefficient_with_scattering_by_density_of_states_microvolt_per_K": {"600 K": -761, "900 K": -499}, "undoped_seebeck_coefficient_by_axis_microvolt_per_K": {"a": {"600 K": -597, "900 K": -390}, "c": {"600 K": -577, "900 K": -374}}, "undoped_conductivity_over_relaxation_time_1e18_per_ohm_m_s": {"600 K": 0.00046, "900 K": 0.017}, "undoped_conductivity_over_relaxation_time_by_axis_1e18_per_ohm_m_s": {"a": {"600 K": 0.00046, "900 K": 0.017}, "c": {"600 K": 0.00045, "900 K": 0.017}}, "undoped_carriers_of_each_sign_per_cm3": {"600 K": 1400000000000000.0, "900 K": 5.7e+16}, "fermi_level_above_the_conduction_band_bottom_eV": {"300 K": [0.03, 0.18, null, null], "600 K": [-0.02, 0.16, null, null], "900 K": [-0.09, 0.13, null, null]}, "conductivity_mass_in_electron_masses": {"300 K": [0.089, 0.11, null, null], "600 K": [0.1, 0.12, null, null], "900 K": [0.11, 0.12, null, null]}, "seebeck_mass_in_electron_masses": {"300 K": [0.081, 0.091, null, null], "600 K": [0.086, 0.093, null, null], "900 K": [0.091, 0.098, null, null]}, "highest_power_factor_over_relaxation_time_1e10_W_per_m_K2_s": {"300 K": 1.1, "600 K": 3.0, "900 K": 5.4}, "doping_at_that_power_factor_per_cm3": {"300 K": 2e+18, "600 K": 7e+18, "900 K": 1e+19}, "seebeck_coefficient_at_that_power_factor_microvolt_per_K": {"300 K": -136, "600 K": -134, "900 K": -135}, "gap_of_these_bands_eV": 0.92}, "structure": {"cell": {"a": 5.914, "c": 11.631}, "sites": [["Hg", "4a", 0, 0, 0], ["Zn", "4b", 0, 0, 0.5], ["Se", "8d", 0.2815, 0.25, 0.125]], "relaxed_in": "r²SCAN+rVV10", "starting_structure": "a calculated one from the Alexandria database"}, "ground_state": {"method": "r²SCAN+rVV10", "program": "dft", "energy_above_hull_meV_per_atom": 17, "magnetic_order": "none"}, "notes_on_the_results": {"notes": ["The bands are r²SCAN's, corrected by a fit to HSE06's own levels at 36 k-points. Near the edges the fit misses a point that is left out of it by about 3 meV, on average.", "The bands have a gap of 0.92 eV, against a gap of 0.39 eV in r²SCAN with spin–orbit coupling. HSE06 was made self-consistent on a thin k-mesh, which can widen a narrow gap by about 0.05 eV.", "Within 0.3 eV of their bottom, the conduction bands have minima at Γ (one valley).", "The undoped values hang on the gap, and the coefficient above all on the assumption that electrons and holes have the same relaxation time. At 600 and 900 K they hold only for a perfect crystal, since a real one's defects can outnumber so few carriers. At 600 K the coefficient can be tens of μV/K off, since the sums count no state over 18 kT from the Fermi level. At 300 K the gap is too wide for the sums to give them.", "A null Seebeck coefficient at one doping is where the Fermi level would lie over 0.5 eV beyond the gap, which wasn't calculated.", "The remaining notes are on the crystal's structure and ground state.", "Only estimates put some other structures of this formula higher, so one may still be lower. They rest partly on a stored DFT result in the DFT code's r²SCAN, shifted by a fit to the scale of the DFT code's r²SCAN+rVV10, and partly on a structure that a learned potential relaxed, and DFT didn't.", "In r²SCAN+rVV10, a gap as narrow as this crystal's is often half the real one, or less."]}, "run_times": {"this_property": ["r²SCAN single point, 2 runs (8 atoms): 8 s (75 k-points) and 15 s (200 k-points) on 4 vCPUs (AMD EPYC).", "r²SCAN single point with band energies, 2 runs (8 atoms, 147 k-points): 8 s (bands at 3 k-points) and 23 s (bands at 70 k-points) on 4 vCPUs (AMD EPYC).", "r²SCAN+SOC single point with band energies, 5 runs (8 atoms, 5×5×5 k-mesh): from 15 s (bands at 5 k-points) to 53 s (bands at 40 k-points) on 16 vCPUs (Intel Xeon), summing to 2.5 min.", "r²SCAN+SOC single point with band energies (8 atoms, 5×5×5 k-mesh, bands at 3 k-points): 46 s on 4 vCPUs (Intel Xeon).", "Gaussian-process model of a hybrid's correction to the bands, 3 runs: 1 to 2 s each on 4 vCPUs (AMD EPYC), summing to 4 s.", "HSE06+SOC single point with band energies, 2 runs (8 atoms, 16 k-points, light settings): 3.0 min (bands at 18 k-points) and 4.4 min (bands at 13 k-points) on 16 vCPUs (Intel Xeon).", "BoltzTraP2, band interpolation and Boltzmann transport (8 atoms, 10 bands, 130 irreducible k-points): 9 s on 4 vCPUs (AMD EPYC).", "BoltzTraP2, band interpolation and search for valleys (8 atoms, 10 bands, 130 irreducible k-points): 8 s on 4 vCPUs (AMD EPYC).", "Together these used 2.8 vCPU-hours."]}}